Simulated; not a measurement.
{"what": "The passage of one Ta atom through monolayer GaSe with one Se vacancy in the upper face.", "series": ["Metals through monolayer GaSe with one Se vacancy in the upper face (the metal changes)", "Ta through openings in monolayer GaSe (the opening changes)", "Ta through sheets with one chalcogen vacancy in the upper face (the sheet changes)"], "method": "Plane-wave PAW DFT in our DFT code, with a smooth cutoff about 450 eV, Gaussian smearing of 0.01 eV, a dipole correction and a search for lower electronic states at each minimum and top. Structures, and every value that names no other method, are from r²SCAN+rVV10 on Γ alone, at its own lattice constant. The values of HSE06+rVV10, rev-vdW-DF2, RPBE are single points at those structures, and not their own minima or saddles. HSE06's rVV10 has our DFT code's own fitted damping. RPBE has no dispersion. Each value under energies includes the change that r²SCAN+rVV10 gave on a Γ-centred 3×3 k-mesh. The periodic cell is neutral, with one guest, and the sheet free-standing, with no substrate, metal film or field. Energies are static, with no zero-point or thermal terms, and with collinear spin and no spin–orbit coupling.", "search": "The learned potential PET-MAD-S 1.6 proposed the structures: it dropped the atom on up to ten spots of each face (or of one, where they're alike) and put it at 16 random places in the sheet, all within 2.8 Å of the defect's middle, and relaxed 11 ways through, of which 3 had their minima relaxed in DFT. The minima and tops given here were then relaxed in r²SCAN+rVV10, with every atom free and the cell fixed, the tops by a climbing elastic band. The atom was also dropped into the widest channel, and straight over the potential's best landing, in r²SCAN+rVV10 itself. The path is the lowest over all those hops, which may be joined through copies by symmetry. Hops that looked far lower than the highest weren't climbed. No path was tried on which the atom stays behind in place of one of the sheet's, so a lower route may exist.", "lab_check": "The barriers are unchecked, as we found no measured one for a metal's passage through a known opening. Against related measurements, mostly on supported sheets or bulk crystals, r²SCAN+rVV10 missed two of our marks. Taking a top under the free atom's energy plus 0.3 eV as passable, it gave 4 of 5 reported outcomes (3 of them inferred with DFT's help), but not the only one that was blocked, Au at bilayer silica. For K on graphene it gave a binding 46% (0.46 eV) stronger, and a height just over 7% lower, than those on graphite, against marks of 25% and 7%. It met our marks on 6 bond lengths in graphene's holes (1.2% off on average; 4 are EXAFS fits of N-doped carbon powders) and on adatoms' sites and magnetism (5 of 6 right, but not Co's site).", "known_errors": "The search can miss a lower path or minimum. A second one, with other random starts and twice the effort, moved 5 of 58 random cases' barriers by over 0.1 eV: one down by 0.4 eV (53%), and four up by 8 to 14%. Another learned potential led DFT to a barrier over 0.1 eV lower in 2 of 27 (by 4 to 5%), and to such a deeper minimum in 1 of 28 (by 7% of its binding). Cells about twice as large moved 10 barriers by 0.05 eV on average (1.5% of their mean, but 45% of the smallest), and their binding energies by up to 7%, though the cases that depend most on the k-mesh weren't among them. In 4 cases VASP, on the same structures, differed by up to 0.02 eV in the barrier (at most 8%) and up to 0.13 eV in the binding energy (29% of that one).", "definitions": "A minimum counts if the guest has pulled none of the sheet's atoms from its place and lies within 3.6 Å of the defect's axis, or else only where no other was found. A landing is the lowest such one that an atom dropped from that side relaxed into, which can lie within the sheet, or at which the proposed paths stopped at over 2.9 Å from the middle on that side, if the way from there has the same top. A barrier is the path's top over that landing, so it leaves out the energy to get away again afterwards. The binding energy is the free atom's and the empty sheet's, less that of the deepest minimum that counts, which needn't lie on the path. A height is over the sheet's middle plane, as that lies about the atom. The solid metal is bcc Ta. An atom is out of its place if it has lost over half of its bonds or, except at a landing, if the guest has taken its site. Such exchanges weren't searched for, and can lie much deeper.", "doubts": ["Some of these results are doubtful; see the notes after them."], "empty_sheet": {"cell": "Ga32Se31", "unstrained_lattice_constant_A": 3.751, "faces_are_alike": false, "widest_straight_channel_radius_to_the_nuclei_A": 2.03, "cell_moment_muB": {"r²SCAN+rVV10": 0.0, "HSE06+rVV10": 0.0, "rev-vdW-DF2": 0.0, "RPBE": 0.0}, "highest_filled_and_lowest_empty_level_from_the_upper_vacuum_eV": {"r²SCAN+rVV10": [-5.81, -3.96], "HSE06+rVV10": [-6.02, -3.8]}, "about": "This is the lowest form that was found from starts near the plain cut. One whose atoms have hopped to other sites could be lower.", "largest_move_as_the_opening_relaxed_A": 0.32}, "free_atom_moment_muB": {"r²SCAN+rVV10": 3.0, "HSE06+rVV10": 3.0, "rev-vdW-DF2": 3.0, "RPBE": 3.0}, "outcome": "A trap lies on the path, out of which the atom has to climb about 1.9 eV in r²SCAN+rVV10, more than the barrier from above. On the way from below the atom meets a trap, out of which it has to climb about 2.2 eV in r²SCAN+rVV10, more than the barrier from that side. In r²SCAN+rVV10 the opening holds the atom 5.4 eV more tightly than the perfect sheet does, so getting away costs more than passing.", "energies": {"barrier_from_above_eV": {"r²SCAN+rVV10": 0.52, "HSE06+rVV10": 0.63, "rev-vdW-DF2": 0.25, "RPBE": 0.21}, "barrier_from_below_eV": {"r²SCAN+rVV10": 0.85, "HSE06+rVV10": 0.86, "rev-vdW-DF2": 0.53, "RPBE": 0.34}, "binding_energy_eV": {"r²SCAN+rVV10": 6.79, "HSE06+rVV10": 6.8, "rev-vdW-DF2": 6.58, "RPBE": 5.83}, "top_over_the_free_atom_eV": {"r²SCAN+rVV10": -4.48, "HSE06+rVV10": -4.28, "rev-vdW-DF2": -4.57, "RPBE": -3.86}, "top_over_the_deepest_minimum_eV": {"r²SCAN+rVV10": 2.31, "HSE06+rVV10": 2.51, "rev-vdW-DF2": 2.01, "RPBE": 1.96}, "deepest_minimum_over_the_solid_metal_eV": {"r²SCAN+rVV10": 1.52}, "top_over_the_solid_metal_eV": {"r²SCAN+rVV10": 3.82}, "deepest_minimum_over_an_adatom_on_the_perfect_sheet_eV": {"r²SCAN+rVV10": -5.41, "HSE06+rVV10": -5.52, "rev-vdW-DF2": -5.15, "RPBE": -4.93}, "top_over_an_adatom_on_the_perfect_sheet_eV": {"r²SCAN+rVV10": -3.1, "HSE06+rVV10": -3.01, "rev-vdW-DF2": -3.14, "RPBE": -2.96}}, "agreement": {"barrier_from_above": "The 4 functionals span 0.42 eV (81% of r²SCAN+rVV10's value), and agree on the sign.", "binding_energy": "The 4 functionals span 0.97 eV (14% of r²SCAN+rVV10's value), and agree on the sign.", "top_over_the_free_atom": "The 4 functionals span 0.71 eV (16% of r²SCAN+rVV10's value), and agree on the sign."}, "landing_from_above": {"height_A": 2.69, "nearest_neighbours_A": {"Ga": [2.53, 2.53, 2.82], "Se": [2.7, 2.7]}, "guest_hirshfeld_moment_muB": 0.9, "guest_bader_charge_e": 0.87, "largest_move_of_a_sheet_atom_A": 0.45, "cell_moment_muB": {"r²SCAN+rVV10": 1.0, "HSE06+rVV10": 1.0, "rev-vdW-DF2": 1.0, "RPBE": 1.0}, "highest_filled_and_lowest_empty_level_from_the_upper_vacuum_eV": {"r²SCAN+rVV10": [-5.36, -4.06], "HSE06+rVV10": [-5.62, -3.81]}}, "landing_from_below": {"height_A": -1.72, "nearest_neighbours_A": {"Se": [2.4, 2.51, 2.51], "Ga": [2.56]}, "guest_hirshfeld_moment_muB": 0.77, "guest_bader_charge_e": 1.36, "sheet_bonds_opened": ["Ga–Se from 2.46 to 3.76 Å", "Ga–Se from 2.46 to 4.42 Å", "Ga–Se from 2.46 to 4.42 Å"], "sheet_bonds_made": ["Ga–Ga from 4.21 to 2.42 Å", "Ga–Ga from 4.21 to 2.42 Å"], "largest_move_of_a_sheet_atom_A": 2.71, "cell_moment_muB": {"r²SCAN+rVV10": 1.0, "HSE06+rVV10": 1.0, "rev-vdW-DF2": 1.0, "RPBE": 1.0}, "highest_filled_and_lowest_empty_level_from_the_upper_vacuum_eV": {"r²SCAN+rVV10": [-5.09, -4.36], "HSE06+rVV10": [-5.46, -4.19]}}, "deepest_minimum": {"height_A": 0.13, "nearest_neighbours_A": {"Ga": [2.51, 2.52, 2.54, 2.59, 2.59, 2.61], "Se": [2.8]}, "guest_hirshfeld_moment_muB": 0.57, "guest_bader_charge_e": 0.81, "sheet_bonds_opened": ["Ga–Ga from 2.46 to 3.08 Å"], "largest_move_of_a_sheet_atom_A": 0.43, "cell_moment_muB": {"r²SCAN+rVV10": 1.0, "HSE06+rVV10": 1.0, "rev-vdW-DF2": 1.0, "RPBE": 1.0}, "highest_filled_and_lowest_empty_level_from_the_upper_vacuum_eV": {"r²SCAN+rVV10": [-5.05, -4.27], "HSE06+rVV10": [-5.33, -4.19]}}, "top_of_the_path": {"height_A": 2.25, "nearest_neighbours_A": {"Se": [2.38, 2.47], "Ga": [2.55, 2.58, 2.9]}, "guest_hirshfeld_moment_muB": 0.32, "guest_bader_charge_e": 1.19, "sheet_bonds_opened": ["Ga–Se from 2.50 to 4.07 Å", "Ga–Se from 2.44 to 3.82 Å"], "sheet_bonds_made": ["Ga–Ga from 3.21 to 2.52 Å"], "largest_move_of_a_sheet_atom_A": 1.45, "cell_moment_muB": {"r²SCAN+rVV10": 1.0, "HSE06+rVV10": 1.0, "rev-vdW-DF2": 1.0, "RPBE": 1.0}, "highest_filled_and_lowest_empty_level_from_the_upper_vacuum_eV": {"r²SCAN+rVV10": [-5.23, -4.7], "HSE06+rVV10": [-5.46, -4.6]}, "energy_of_bending_the_sheet_alone_eV": 4.51}, "path": {"about": "From above to below, in r²SCAN+rVV10, without the finer mesh. Energies count from the landing from above, and the images' include the smearing's entropy.", "steps": [{"minimum_eV": 0.0, "height_A": 2.69, "nearest_neighbours_A": {"Ga": [2.53, 2.53, 2.82], "Se": [2.7, 2.7]}}, {"hop": "climbed", "top_eV": 0.42, "images_height_A": [2.69, 2.8, 2.79, 2.75, 2.65], "images_eV": [0.0, 0.23, 0.22, 0.42, 0.37], "images_cell_moment_muB": [1.0, 1.0, 1.0, 1.0, 1.0]}, {"minimum_eV": 0.37, "height_A": 2.65, "nearest_neighbours_A": {"Se": [2.38, 2.48], "Ga": [2.55, 2.59, 2.88]}}, {"hop": "climbed", "top_eV": 0.45, "images_height_A": [2.65, 2.25, 1.47, 2.11, 2.36, 2.28, 2.09, 1.54], "images_eV": [0.37, 0.45, 0.05, 0.11, 0.19, -0.31, -0.37, -0.78], "images_cell_moment_muB": [1.0, 1.0, 1.0, 1.0, 1.0, 1.0, 1.0, 1.0], "its_dips_relaxed": [{"minimum_eV": 0.02, "height_A": 1.41, "nearest_neighbours_A": {"Se": [2.35, 2.75], "Ga": [2.54, 2.59, 2.86, 2.87]}}]}, {"minimum_eV": -0.78, "height_A": 1.54, "nearest_neighbours_A": {"Se": [2.37, 2.47], "Ga": [2.54, 2.7, 2.76]}}, {"hop": "climbed", "top_eV": 0.31, "images_height_A": [1.54, 1.51, 1.94, 2.27, 1.63, 1.39, 1.0, 0.95, 1.06], "images_eV": [-0.78, -0.36, 0.31, 0.18, 0.16, 0.04, 0.08, -0.11, -0.5], "images_cell_moment_muB": [1.0, 1.0, 1.0, 1.0, 1.0, 1.0, 1.0, 1.0, 1.0]}, {"minimum_eV": -0.5, "height_A": 1.06, "nearest_neighbours_A": {"Ga": [2.42, 2.42, 2.7, 2.7, 2.93, 3.09], "Se": [2.75, 2.75]}}, {"hop": "climbed", "top_eV": 0.02, "images_height_A": [1.06, 0.89, 0.74, 0.2, 0.13], "images_eV": [-0.5, -0.16, 0.02, -1.23, -1.75], "images_cell_moment_muB": [1.0, 1.0, 1.0, 1.0, 1.0]}, {"minimum_eV": -1.75, "height_A": 0.13, "nearest_neighbours_A": {"Ga": [2.51, 2.52, 2.54, 2.59, 2.59, 2.61], "Se": [2.8]}}, {"hop": "climbed", "top_eV": 0.18, "images_height_A": [0.13, 0.02, -0.02, -0.02, -0.09, -0.27, -0.74, -1.24, -1.37], "images_eV": [-1.75, -0.98, -0.71, -0.92, -0.62, -0.22, 0.18, -0.37, -1.43], "images_cell_moment_muB": [1.0, 1.0, 1.0, 1.0, 1.0, 1.0, 1.0, 1.0, 1.0], "its_dips_relaxed": [{"minimum_eV": -0.92, "height_A": -0.02, "nearest_neighbours_A": {"Ga": [2.53, 2.53, 2.55, 2.55, 2.59, 2.6], "Se": [2.55]}}]}, {"minimum_eV": -1.43, "height_A": -1.37, "nearest_neighbours_A": {"Se": [2.48, 2.48, 2.51], "Ga": [2.5, 2.78]}}, {"hop": "climbed", "top_eV": -0.38, "images_height_A": [-1.37, -1.37, -1.33, -1.58, -1.72], "images_eV": [-1.43, -1.12, -0.72, -0.38, -0.45], "images_cell_moment_muB": [1.0, 1.0, 1.0, 1.0, 1.0]}, {"minimum_eV": -0.45, "height_A": -1.72, "nearest_neighbours_A": {"Se": [2.4, 2.51, 2.51], "Ga": [2.56]}}], "crosses_this_far_from_the_axis_A": 0.1, "higher_paths_tops_eV": [0.7, 1.0, 1.02]}, "structures": {"about": "Cartesian positions in Å, from r²SCAN+rVV10, of the guest and of 24 of the sheet's atoms about its way.", "cell": [[15.003, 0.0, 0.0], [-7.501, 12.993, 0.0], [0.0, 0.0, 19.0]], "empty": ["Ga -1.61 0.93 1.16", "Ga -1.81 1.04 -1.29", "Se 0.00 0.00 -2.59", "Ga -3.73 4.29 1.24", "Ga -3.75 4.32 -1.19", "Se -1.82 3.13 2.33", "Se -1.87 3.25 -2.37", "Ga 0.00 -1.85 1.16", "Ga 0.00 -2.09 -1.29", "Se 1.80 -3.14 2.33", "Ga 1.61 0.93 1.16", "Ga 1.81 1.04 -1.29", "Se 3.62 0.01 2.33", "Se 3.75 -0.01 -2.37", "Ga 0.00 4.33 1.22", "Ga 0.00 4.34 -1.21", "Se 1.82 3.13 2.33", "Se 1.87 3.25 -2.37", "Se -3.62 0.01 2.33", "Se -3.75 -0.01 -2.37", "Ga -3.75 -2.16 1.22", "Ga -3.76 -2.17 -1.21", "Se -1.80 -3.14 2.33", "Se -1.88 -3.25 -2.37"], "landing_from_above": ["Ta 0.00 1.04 2.57", "Ga -1.93 0.86 0.95", "Ga -1.95 1.07 -1.45", "Se 0.00 0.00 -2.49", "Ga -3.75 4.26 1.22", "Ga -3.72 4.31 -1.23", "Se -1.73 3.12 2.46", "Se -1.88 3.30 -2.47", "Ga 0.00 -1.57 1.51", "Ga 0.00 -2.02 -0.98", "Se 1.86 -3.15 2.38", "Ga 1.93 0.86 0.95", "Ga 1.95 1.07 -1.45", "Se 3.77 0.01 2.35", "Se 3.83 -0.06 -2.53", "Ga 0.00 4.34 1.22", "Ga 0.00 4.30 -1.23", "Se 1.73 3.12 2.46", "Se 1.88 3.30 -2.47", "Se -3.77 0.01 2.35", "Se -3.83 -0.06 -2.53", "Ga -3.77 -2.17 1.22", "Ga -3.77 -2.15 -1.22", "Se -1.86 -3.15 2.39", "Se -1.82 -3.20 -2.24"], "landing_from_below": ["Ta -1.32 0.76 -1.48", "Ga -2.03 1.17 2.05", "Ga -0.35 0.20 0.83", "Se 0.40 -0.23 -2.83", "Ga -3.86 4.42 1.33", "Ga -3.80 4.31 -1.11", "Se -1.99 3.52 2.63", "Se -1.87 3.13 -2.10", "Ga -0.09 -2.20 0.94", "Ga 0.07 -2.50 -1.45", "Se 1.79 -3.14 2.23", "Ga 1.86 1.18 0.94", "Ga 2.20 1.19 -1.45", "Se 3.61 0.02 2.23", "Se 3.94 -0.04 -2.67", "Ga -0.05 4.35 1.28", "Ga 0.03 4.33 -1.16", "Se 1.85 3.22 2.31", "Se 1.84 3.35 -2.54", "Se -4.04 -0.04 2.63", "Se -3.65 0.06 -2.10", "Ga -3.79 -2.13 1.28", "Ga -3.73 -2.19 -1.16", "Se -1.87 -3.22 2.31", "Se -1.99 -3.27 -2.54"], "deepest_minimum": ["Ta 0.10 0.02 -0.07", "Ga -1.69 0.93 1.45", "Ga -1.86 1.00 -1.45", "Se 0.05 0.01 -2.87", "Ga -3.75 4.32 1.24", "Ga -3.75 4.33 -1.20", "Se -1.87 3.23 2.40", "Se -1.89 3.27 -2.39", "Ga -0.06 -1.97 1.47", "Ga -0.09 -2.16 -1.47", "Se 1.86 -3.25 2.41", "Ga 1.77 1.04 1.54", "Ga 1.94 1.15 -1.53", "Se 3.79 0.00 2.48", "Se 3.84 -0.02 -2.47", "Ga 0.01 4.28 1.24", "Ga 0.01 4.29 -1.21", "Se 1.90 3.29 2.49", "Se 1.91 3.36 -2.51", "Se -3.75 -0.01 2.43", "Se -3.82 -0.03 -2.46", "Ga -3.71 -2.15 1.23", "Ga -3.73 -2.16 -1.22", "Se -1.90 -3.26 2.45", "Se -1.95 -3.31 -2.49"], "top_of_the_path": ["Ta -0.56 2.61 2.34", "Ga -1.09 0.27 1.41", "Ga -1.61 1.06 -0.97", "Se 0.05 -0.06 -2.45", "Ga -3.62 4.29 1.54", "Ga -3.58 4.26 -0.97", "Se -2.39 3.42 3.62", "Se -1.83 3.18 -2.29", "Ga -0.24 -2.08 1.06", "Ga 0.01 -2.29 -1.34", "Se 1.70 -3.10 2.29", "Ga 1.61 1.10 1.15", "Ga 1.88 1.08 -1.32", "Se 3.56 0.06 2.29", "Se 3.80 0.02 -2.41", "Ga -0.11 4.57 0.78", "Ga 0.11 4.50 -1.60", "Se 1.81 3.29 2.54", "Se 1.93 3.23 -2.59", "Se -3.59 -0.09 2.39", "Se -3.60 0.06 -2.13", "Ga -3.79 -2.22 1.25", "Ga -3.70 -2.20 -1.18", "Se -1.92 -3.35 2.36", "Se -1.93 -3.29 -2.50"]}, "notes_on_the_results": {"doubts": ["At the landing from below the guest has pulled one of the sheet's atoms from its place, so the opening has changed."]}, "run_times": ["relaxation with r²SCAN+rVV10 in our DFT code (4 atoms): 10 s on 8 vCPUs (AMD EPYC).", "starting structures, relaxed by the learned potential PET-MAD-S 1.6 (63 atoms): 33 s on 4 vCPUs (AMD EPYC).", "r²SCAN+rVV10 relaxations in our DFT code, with searches for lower electronic states, 38 runs (63 to 64 atoms): 45 to 1,209 s each on 16 vCPUs (AMD EPYC, AMD EPYC 9755, Intel Xeon).", "a search for resting places and paths, by the learned potential PET-MAD-S 1.6 (64 atoms): 1,609 s on 8 vCPUs (Intel Xeon).", "r²SCAN+rVV10 climbing elastic band in our DFT code, with a search for lower electronic states at its top, 12 runs (64 atoms): 934 to 4,774 s each on 16 vCPUs (AMD EPYC, Intel Xeon).", "single points in our DFT code, with searches for lower electronic states, by r²SCAN+rVV10, rev-vdW-DF2, RPBE, 6 runs (1 to 64 atoms): 84 to 1,219 s each on 16 vCPUs (AMD EPYC, Intel Xeon).", "HSE06+rVV10 single point in our DFT code, started from r²SCAN+rVV10's, with searches for lower electronic states, 4 runs (64 atoms): 25 to 45 s each on one H100.", "single points in our DFT code, with searches for lower electronic states, by r²SCAN+rVV10 (63 atoms): 509 s on 16 vCPUs (Intel Xeon).", "HSE06+rVV10 single point in our DFT code, started from r²SCAN+rVV10's, with searches for lower electronic states, 2 runs (1 to 63 atoms): 16 to 31 s each on one H200.", "r²SCAN+rVV10 relaxation of the solid metal in our DFT code (1 atoms): 20 s on 8 vCPUs (AMD EPYC)."]}